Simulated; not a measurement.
{"formula": "CsCo(SeO4)2", "space_group": "P-1", "property": "Bader charges", "method": {"name": "r²SCAN+U (U = 2.3 eV on Co), with Bader's analysis of the density", "program": "our DFT code", "known_error": "In our tests on over 100 crystals, our DFT code's and VASP's mean charges of an element differed by 0.01 e in the median, and by about 0.3 e at most, in perchlorates, where our DFT code's match a calculation with all the electrons."}, "notes": ["A Bader charge is not an oxidation state: in a salt it's usually smaller, and in an alloy it also counts how the atoms share the space.", "Our own script averages the atoms' charges, and gives any maximum of the density on a bond between two like atoms of a non-metal or metalloid to those atoms.", "The remaining notes are on the crystal's structure and ground state.", "The crystal's structure is within 0.1 Å of space group P-3.", "In our tests on oxides, the gap in r²SCAN with a U missed measured ones by 0.5 eV on average, and was about as often too wide as too narrow.", "r²SCAN+U can choose the wrong magnetic order, or give one to a crystal that really has none.", "With a U, an order of the d orbitals can distort a crystal far more than it really does."], "caution": "The crystal's structure or ground state is in some doubt; see the notes after the results.", "structure": {"cell": {"a": 4.968, "b": 5.014, "c": 9.105, "alpha": 89.82, "beta": 89.72, "gamma": 60.32}, "sites": [["Cs", "1a", 0, 0, 0], ["Co", "1b", 0, 0, 0.5], ["Se", "2i", 0.3335, 0.3367, 0.6875], ["O", "2i", 0.0388, 0.2991, 0.6297], ["O", "2i", 0.3047, 0.6624, 0.6284], ["O", "2i", 0.3324, 0.9596, 0.3685], ["O", "2i", 0.333, 0.3371, 0.8655]], "relaxed_in": "r²SCAN+U (U = 2.3 eV on Co)", "starting_structure": "a calculated one, made by putting other elements into a structure from the Materials Project or the Crystallography Open Database and relaxing it with the learned potential PET-OMat"}, "values": {"mean_charges_e": {"Cs": 0.92, "Co": 1.87, "Se": 2.98, "O": -1.1}, "mean_basin_volumes_Å3": {"Cs": 36.8, "Co": 7.5, "Se": 8.4, "O": 16.0}}, "ground_state": {"method": "r²SCAN+U", "program": "our DFT code", "energy_above_hull_meV_per_atom": 9, "magnetic_order": "ferromagnetic", "kind_of_order_is_decided_in_this_method": false}, "notes_on_the_results": {"notes": ["The basins leave out 4% of the cell, where the density is under 0.001 electrons per bohr³.", "The remaining notes are on the crystal's structure and ground state.", "The crystal's relaxation began in space group P-3 with 12 atoms in the primitive cell, and didn't keep that symmetry.", "Another structure of this formula, one built by analogy with a form of CsMnSe₂O₈, in space group C2/m, lies 5 meV per atom below the crystal.", "The magnetic order is undecided, since the lowest states are too close to rank with confidence."]}, "run_times": {"this_property": ["Our DFT code, r²SCAN+U single point with Bader charges (12 atoms, 224 k-points, spin-polarised): 46 s on 16 vCPUs (Intel Xeon)."]}}